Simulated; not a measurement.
{"material": "amorphous Si₅₈Al₃₀Zr₁₂ oxide", "nominal_atomic_percent": {"Al": 10.53, "O": 64.91, "Si": 20.35, "Zr": 4.21}, "how_its_cells_were_made": "The learned potential PET-MAD-S 1.6 cooled 6 melts of about 98 atoms (starting temperature 4000 to 4400 K) at 88 to 98 K/ps, with its pressure corrected to DFT's, to 45% of their starting temperature, and then to 300 K in a few ps. VASP, in r²SCAN+rVV10 without spin, then relaxed each glass's atoms and volume at 0 K. Springs kept the hot anions from pairing. So fast a quench leaves more disorder than a real glass has, and the composition may really crystallise or unmix.", "cells": 6, "density": {"method": "The volume that VASP's r²SCAN+rVV10 gave after the learned potential's quench.", "known_error": "It was 4% from the measured density (root mean square) in 45 oxide glasses and dense films.", "g_per_cm3": 2.67}, "thermal_conductivity": {"method": "Calculated by the harmonic theory of Allen and Feldman, in r²SCAN+rVV10 without spin, by our plane-wave PAW DFT code. That relaxed each cell's atoms again at its volume, to 0.003 eV/Å, and found its force constants by perturbation theory, at 500 eV and Γ. They were interpolated to 4×4×4 wavevectors, with the long-ranged forces of the Born charges. A mode's diffusivity sums its couplings to the others by the heat flux, and we gave that sum's delta function a Gaussian's standard deviation of 1.4 to 1.5 meV, which is four spacings of the lower half of the modes. The modes have Bose–Einstein statistics, and the structure is frozen at every temperature. Anharmonicity, the long free paths of sound waves, any electrons' heat and a film's interfaces are left out.", "known_error": "It usually reads low, and it failed its check on films. For about 55 bulk oxide glasses at room temperature, it gave a median 0.8 of the measured value, and 0.65 to 1.1 for eight in ten. About a quarter of those were measured as diffusivities, which we multiplied by our own heat capacities. For 19 oxide and nitride films the median was 0.8 too, but that range was 0.5 to 1.6, and it predicted the changes between one laboratory's films no better than assuming none. In–Zn and In–Ga–Zn oxides read 0.45 to 0.75, and no oxide of Hf or Zr could be checked. Other temperatures are nearly unchecked, and the cold values can be much lower still, as Si₃N₄'s was at 100 K.", "numerical_tests": "In tests on three to fourteen oxide cells each, other k-points, a higher cutoff or HSE06 moved the value at 300 K by under 2%. Twice the atoms moved Al₂O₃'s by 2%, and SiO₂'s by −1 ± 8%. VASP's force constants, with our own sum, agreed within 3% in two cells.", "cautions": ["Some of these results are doubtful; see the notes after them."], "at_300_k_w_per_m_k": 0.808, "its_standard_error_over_the_cells": 0.02, "by_cell_at_300_k_w_per_m_k": {"1": 0.75, "2": 0.806, "3": 0.801, "4": 0.876, "5": 0.795, "6": 0.821}, "thermal_diffusivity_at_300_k_mm2_per_s": 0.444, "by_temperature_w_per_m_k": {"100 K": 0.4, "150 K": 0.556, "200 K": 0.667, "250 K": 0.747, "300 K": 0.808, "400 K": 0.892, "500 K": 0.944, "600 K": 0.978}, "notes_on_the_results": {"cautions": ["In cell 1, some interpolated modes away from Γ are imaginary, and are left out.", "In cell 1, halving or doubling the Gaussian changes the value at 100 K by 13%."]}}, "minimum_thermal_conductivity": {"method": "Cahill and Pohl's formula, for comparison, with the speeds of sound from Voigt's averages of VASP's r²SCAN+rVV10 elastic constants. For those a learned potential proposed how the ions follow a strain.", "known_error": "For about 75 oxides and nitrides, the value at 300 K was a median 1.0 times the measured one, and 0.7 to 1.6 for eight in ten. Such cells' Young's moduli average about a fifth under the measured ones, so the speeds are probably a tenth low.", "longitudinal_and_transverse_speeds_km_per_s": [5.74, 3.33], "at_300_k_w_per_m_k": 1.0, "at_high_temperature_w_per_m_k": 1.2}, "thermodynamics": {"method": "Our harmonic sums over the same r²SCAN+rVV10 modes of our DFT code, at constant volume.", "known_error": "They weren't checked against measurements. They leave out anharmonicity, expansion, the glass transition and the configurational entropy.", "heat_capacity_j_per_g_k": {"100 K": 0.243, "150 K": 0.385, "200 K": 0.503, "250 K": 0.602, "300 K": 0.683, "400 K": 0.803, "500 K": 0.882, "600 K": 0.935}, "vibrational_entropy_at_300_k_j_per_k_and_mole_of_atoms": 14.8, "zero_point_energy_mev_per_atom": 96.3}, "vibrations": {"method": "Our sums over the same harmonic r²SCAN+rVV10 modes and Allen–Feldman diffusivities of our DFT code, with the cells pooled. A participation ratio is 1 where all atoms share a mode's energy equally.", "known_error": "They weren't checked against measurements. In four cells of various glasses, VASP's wavenumbers agreed within about 5 cm⁻¹ (root mean square). So small a cell describes the lowest band poorly, and overstates a localised mode's participation ratio.", "columns": ["per cent of the modes", "their mean diffusivity in mm²/s", "per cent of the conductivity at 300 K", "their mean participation ratio at Γ", "per cent of the infrared intensity at Γ, by the Born charges of every cell"], "by_wavenumber_per_cm": {"0 to 100": [5.7, 0.878, 17.9, 0.4, 0.2], "100 to 200": [12.6, 0.624, 27.2, 0.44, 1.2], "200 to 300": [13.6, 0.478, 20.8, 0.45, 2.8], "300 to 400": [13.1, 0.384, 14.5, 0.46, 5.7], "400 to 500": [11.0, 0.292, 8.0, 0.43, 9.1], "500 to 600": [7.5, 0.245, 3.8, 0.34, 7.0], "600 to 700": [6.8, 0.242, 2.8, 0.29, 7.5], "700 to 800": [7.1, 0.226, 2.2, 0.27, 9.6], "800 to 900": [5.5, 0.146, 0.9, 0.17, 11.3], "900 to 1000": [5.0, 0.139, 0.6, 0.12, 14.3], "1000 to 1100": [6.7, 0.204, 0.8, 0.17, 19.4], "1100 to 1200": [4.6, 0.271, 0.6, 0.14, 10.2], "1200 to 1300": [1.0, 0.163, 0.1, 0.05, 1.7]}}, "dielectric_response": {"method": "Perturbation theory in r²SCAN+rVV10 by our DFT code, on a shifted 2×2×2 mesh, with the ions' part from the harmonic modes at Γ. One soft mode can dominate that part in a cell, so these are medians over every cell.", "known_error": "These weren't themselves checked against measurements. In 356 oxide cells both constants were a median 2% above those of a method in VASP, whose static constant erred by about 25% against measured oxides. That one was 1.6 to 1.8 times too high for five of nine films with much La or Zr, and only 0.4 to 0.6 of the four highest measured constants, those of Nb₂O₅, SrTa₂O₆, LaLuO₃ and a bismuth borate.", "electronic_dielectric_constant": 2.44, "static_dielectric_constant": 5.76, "mean_born_charges_e": {"Al": 2.7, "O": -1.72, "Si": 3.23, "Zr": 4.26}}, "run_times": ["r²SCAN+rVV10 relaxation, perturbation theory with a field and Allen–Feldman sums in our DFT code, 6 runs (97 to 102 atoms): 399 to 502 s each on 16 vCPUs (AMD EPYC)."]}